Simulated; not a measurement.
{"conductor": "Ir (fcc)", "boundary": "Σ17 (334)[1-10] symmetric tilt boundary", "disorientation_deg": 61.9, "series": ["The resistance of grain boundaries in Ir (fcc): symmetric tilt about [1-10]", "The resistance of the Σ17 (334)[1-10] symmetric tilt boundary in cubic conductors"], "method": "Landauer transmission at zero bias between two semi-infinite perfect crystals, from plane-wave PAW DFT in our DFT code, in r²SCAN, PBEsol, LAK (the meta-GGA of Lebeda, Aschebrock and Kümmel) and PBEsol+SOC (with spin–orbit coupling), all on one structure. The junction's potential comes from a slab of 146 atoms, with about 15 Å or more of each crystal, k-points that span 38 Å or more, a Gaussian smearing of 0.1 eV and no search for lower electronic states. The program then solved that slab again with Fermi–Dirac occupations at 300 K, on k-points that it chose for an error of 1% in the resistance (108 inequivalent ones in r²SCAN, where the table of runs counts the first run's). Each crystal's potential comes from a bulk run of its own. The plane waves fade out smoothly around 570 eV in r²SCAN, 330 eV in PBEsol, 570 eV in LAK and 330 eV in PBEsol+SOC. The conductance per area, G, is averaged over the electrons' energies at 300 K, with the atoms at rest, and is summed over 314 inequivalent k-points in r²SCAN, which the program refined. With G₁ and G₂ the perfect crystals' ballistic conductances, the specific resistance is 1/G − (1/G₁ + 1/G₂)/2, a formula that takes the arriving electrons' directions to be randomised. 1 fΩ m² is 10⁻¹⁵ Ω m².", "structure_found_by": "The clean boundary is flat, ordered and at 0 K. 4,336 trials on interatomic potentials, ranked by the learned potential PET-MAD, proposed its forms. r²SCAN relaxed the best in a periodic bicrystal, whose boundaries are about 13 Å apart, and this is the lowest that ended soundly, or the simplest that ties with it. It was then set between two perfect crystals at r²SCAN's lattice, which were held at the offset of that bicrystal's grains, and r²SCAN relaxed the 19 Å between them again, in a slab with about 7 Å or more of each.", "tests": "On 15 ordered grain boundaries in 11 conductors, 25 Å of each crystal in the slab changed the resistance by at most 0.5%. Relaxing a region about 10 Å thicker around each of those boundaries changed its resistance by at most 2%. As a second code, SIESTA with TBtrans repeated 200 of our smaller ordered boundaries in PBEsol, on the same structures and by the same formula. Of those, 95 had a guest, and 183 were drawn at random. It gave no result on 2 more. Our DFT code's whole resistance differed from SIESTA's by a median 1.3%, and by at most 20%.", "lab_check": "This method missed its lab check. As a share of what measured polycrystals show for each boundary crossed, which is itself uncertain by up to twofold, the median resistance of clean coincidence boundaries was about 90% in Al, 20% in Cu and 20% in Ni. Against less certain measurements it was about 50% in Au and 80% in Mo. Aluminium's coherent twin resisted 9 times as much as in its one measurement, in each of two programs. Earlier studies by this method missed too, as real boundaries in bulk metals resisted more than the calculated ones.", "doubts": ["Some of these results are doubtful; see the notes after them."], "results": {"r²SCAN": {"specific_resistance_fOhm_m2": 0.436, "conductance_per_fOhm_m2": 1.046, "perfect_crystal's_ballistic_conductance_per_fOhm_m2": 1.92, "percent_of_channels_reflected": 45.5, "program's_estimate_of_the_k_sum's_error_in_the_conductance_percent": 0.7}, "PBEsol": {"specific_resistance_fOhm_m2": 0.424, "conductance_per_fOhm_m2": 1.065, "perfect_crystal's_ballistic_conductance_per_fOhm_m2": 1.94, "percent_of_channels_reflected": 45.2, "program's_estimate_of_the_k_sum's_error_in_the_conductance_percent": 0.8}, "LAK": {"specific_resistance_fOhm_m2": 0.457, "conductance_per_fOhm_m2": 1.013, "perfect_crystal's_ballistic_conductance_per_fOhm_m2": 1.89, "percent_of_channels_reflected": 46.3, "program's_estimate_of_the_k_sum's_error_in_the_conductance_percent": 0.7}, "PBEsol+SOC": {"specific_resistance_fOhm_m2": 0.479, "conductance_per_fOhm_m2": 0.977, "perfect_crystal's_ballistic_conductance_per_fOhm_m2": 1.84, "percent_of_channels_reflected": 46.8, "program's_estimate_of_the_k_sum's_error_in_the_conductance_percent": 0.8}}, "range_across_methods_as_percent_of_their_mean": 12.2, "resistivity_that_one_such_boundary_across_a_line_every_10_nm_would_add_uOhm_cm": {"r²SCAN": 4.36, "PBEsol": 4.24, "LAK": 4.57, "PBEsol+SOC": 4.79}, "copper_calculated_likewise": {"boundary": "Σ17 (334)[1-10] symmetric tilt boundary", "specific_resistance_fOhm_m2": {"r²SCAN": 0.111, "PBEsol": 0.112, "LAK": 0.114}, "this_boundary's_over_that": {"r²SCAN": 3.9, "PBEsol": 3.8, "LAK": 4.0}}, "the_boundary": {"about": "In r²SCAN, for the clean boundary in the periodic bicrystal. A bond joins atoms within 3.28 Å. An atom is disturbed if its neighbours lie, as a root mean square, over a tenth of the shortest bond from their places in either grain.", "lattice_constants_A": [3.845, 3.845, 3.845], "energy_J_m2": 1.441, "excess_volume_A3_per_A2": 0.24, "repeat's_area_A2": 43.1, "the_boundary's_plane_is": "a glide plane", "disturbed_atoms_per_nm2": 27.8, "net_bonds_missing_per_nm2": 13.9, "shortest_distances_A": {"bicrystal": {"Ir–Ir": 2.55}, "bulk": {"Ir–Ir": 2.72}}}, "its_electrons": {"method": "r²SCAN", "percent_reflected_at_0.15_eV_below_the_Fermi_level_at_it_and_0.15_eV_above": [46, 46, 45], "least_and_most_Bader_charge_e": {"between_the_crystals": {"Ir": [-0.04, 0.04]}, "in_the_lower_crystal": {"Ir": 0.0}}}, "structure": {"repeat_in_the_plane_A": [[2.7188, 0.0, 0.0], [0.0, 15.8533, 0.0]], "lower_crystal": {"fills_the_heights_below_A": 3.418, "vectors_A": [[-2.7188, 0.0, 0.0], [0.0, -15.8533, 0.0], [1.3594, -2.3314, 0.3297]], "atoms_A": [["Ir", 2.039, 13.056, 6.221]]}, "atoms_between_A": [["Ir", 2.039, -0.011, 3.592], ["Ir", 0.68, 13.513, 3.935], ["Ir", 2.039, 11.19, 4.235], ["Ir", 0.68, 8.858, 4.564], ["Ir", 2.039, 6.53, 4.919], ["Ir", 0.68, 4.199, 5.231], ["Ir", 2.039, 1.862, 5.536], ["Ir", 0.68, 15.374, 5.914], ["Ir", 2.039, 13.032, 6.267], ["Ir", 0.68, 10.718, 6.532], ["Ir", 2.039, 8.393, 6.873], ["Ir", 0.68, 6.044, 7.229], ["Ir", 2.039, 3.726, 7.534], ["Ir", 0.68, 1.43, 7.826], ["Ir", 2.039, 14.899, 8.2], ["Ir", 0.68, 12.554, 8.618], ["Ir", 2.039, 10.251, 8.829], ["Ir", 0.68, 7.926, 9.151], ["Ir", 2.039, 5.563, 9.552], ["Ir", 0.68, 3.276, 9.872], ["Ir", 2.039, 0.936, 10.069], ["Ir", 0.68, 14.474, 10.491], ["Ir", 0.68, 9.908, 11.108], ["Ir", 2.039, 12.306, 11.162], ["Ir", 2.039, 7.403, 11.373], ["Ir", 0.68, 5.115, 11.963], ["Ir", 2.039, 2.793, 12.197], ["Ir", 0.68, 0.489, 12.259], ["Ir", 0.68, 8.416, 13.284], ["Ir", 2.039, 10.72, 13.345], ["Ir", 0.68, 13.042, 13.579], ["Ir", 2.039, 15.329, 14.169], ["Ir", 2.039, 4.379, 14.381], ["Ir", 0.68, 1.982, 14.434], ["Ir", 0.68, 6.547, 15.051], ["Ir", 2.039, 8.863, 15.473], ["Ir", 0.68, 11.203, 15.67], ["Ir", 2.039, 13.49, 15.99], ["Ir", 0.68, -0.001, 16.391], ["Ir", 2.039, 2.324, 16.713], ["Ir", 0.68, 4.628, 16.924], ["Ir", 2.039, 6.973, 17.342], ["Ir", 0.68, 9.356, 17.716], ["Ir", 2.039, 11.653, 18.008], ["Ir", 0.68, 13.97, 18.313], ["Ir", 2.039, 0.466, 18.669], ["Ir", 0.68, 2.792, 19.01], ["Ir", 2.039, 5.106, 19.275], ["Ir", 0.68, 7.447, 19.628], ["Ir", 2.039, 9.789, 20.006], ["Ir", 0.68, 12.126, 20.311], ["Ir", 2.039, 14.457, 20.623], ["Ir", 0.68, 0.931, 20.978], ["Ir", 2.039, 3.264, 21.307], ["Ir", 0.68, 5.586, 21.607], ["Ir", 2.039, 7.916, 21.951]], "upper_crystal": {"fills_the_heights_above_A": 22.124, "vectors_A": [[2.7188, 0.0, 0.0], [0.0, 15.8533, 0.0], [-1.3594, 2.3314, 0.3297]], "atoms_A": [["Ir", 0.68, 2.798, 18.992]]}}, "notes_on_the_results": {"doubts": ["In the transmission's longer slab r²SCAN leaves a force of 0.11 eV/Å on a relaxed atom."]}, "run_times": ["r²SCAN relaxation between two leads, in our DFT code (98 atoms): 18 s on one H200.", "r²SCAN transmission in our DFT code (146 atoms): 420 s on one H200.", "PBEsol transmission in our DFT code (146 atoms): 235 s on one H200.", "LAK transmission in our DFT code (146 atoms): 424 s on one H200.", "PBEsol+SOC transmission in our DFT code (146 atoms): 6,833 s on one H200."]}